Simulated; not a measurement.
{"reaction": "[VOF(H₂O)₄]⁺ + H⁺ + e⁻ ⇌ [VF(OH)(H₂O)₄]⁺", "what": "Reduction of V(IV) with 1 × fluoride, at a net charge of +1, to V(III), with a proton for each electron", "ligand": {"name": "fluoride", "as_a_neutral_molecule": "HF", "SMILES_without_its_movable_protons,_and_with_its_donors_numbered": "[F-:1]"}, "about": "An equilibrium in water at 25 °C and infinite dilution, of the sort that decides what wet etches, cleans and polishes dissolve and keep in solution. A complex here has one central atom, and is given in its lowest form found, with whatever number of bound waters that has. Ions and ligands are crossed to fill series, so many of these species would really precipitate, polymerise or react further, or form too slowly to be seen, and none of that is considered.", "series": ["Reduction of M(IV) with 1 × fluoride, at a net charge of +1, to M(III), with a proton for each electron", "Reduction of V(IV) with 1 × L, at a net charge of +1, to V(III), with a proton for each electron", "Reduction of V(IV) with n × fluoride, at a net charge of +2 − n, to V(III), with a proton for each electron", "Reduction of V(IV) with 1 × fluoride, at a net charge of q, to V(III), with a proton for each electron"], "method": {"solvent": "There are two models of the water, both inside a continuum. The fuller one gives each solute 12 explicit outer waters, beyond any that are bound to its centre. The other has no outer waters. The continuum has no hydrogen bonds, and hydrates small or highly charged ions too weakly, so without outer waters a reaction that neutralises charge is often too favourable by many powers of ten.", "structures": "The learned potential OrbMol-v2, with a cheap continuum and corrections from DFT, searched the number of bound waters, the donors, the protons' places, the shape and the conformation. The lowest forms were then relaxed in B3LYP-D4 by PySCF, in C-PCM water with SMD's radii, with def2-SVP on H to F, def2-TZVP on heavier atoms (less the main groups' f functions), and diffuse functions on N, chalcogens and halogens. They were ranked by their free energy in ωB97M-V, the main method, less 8 kJ/mol for each bound water, which is our estimate of its gain from outer waters. The lowest was given outer waters, as were any close second and any likely form with one or two more bound waters, which may last only among outer ones. The lowest of those was then taken, by that method and the potential's vibrations, or by DFT's own where those were in doubt. It's used in every method. The model with no outer waters uses the form from which that cluster was begun, which needn't be its own lowest. Except under its clusters, a species is described below as it is with no outer waters.", "outer_waters": "The learned potential searched about 250 arrangements of the outer waters on that form, and B3LYP-D4 relaxed the whole of the likeliest cluster in which the solute keeps its protons and ligands. Its vibrations are from one-sided differences of DFT's forces, less the potential's estimate of their anharmonic error. A solute X has the chemical potential of X(H₂O)₁₂, less that of (H₂O)₁₂ at a twelfth of the liquid's concentration. One minimum so stands for the liquid's many arrangements. Bound waters may come off as it relaxes, which leaves more than 12 outer ones, and those further ones are subtracted at water's own chemical potential. The solute's conformation isn't searched again among the waters, so it may keep an inner hydrogen bond that they would really open. A free ligand, or an ion with only water's ligands, usually has the mean of two or three independent searches. Any CCSD(T) value with outer waters is ωB97M-V's, plus what CCSD(T) changes in the reaction without them, in which each proton is for this counted as H₃O⁺ less H₂O. There is none if a species has another form among the waters.", "free_energies": "All methods share the terms for nuclear motion: a rigid rotor with B3LYP-D4's unscaled harmonic vibrations, from differences of its forces, with Grimme's free-rotor entropy for modes under about 100 cm⁻¹. Small imaginary wavenumbers, which waters' nearly free turns often give, count as real. The terms include the spin's multiplicity and the symmetry number, which for a complex and its clusters is that of its donors on the nearest ideal polyhedron, halved if it's chiral and its ligand isn't. A linear complex has the whole molecule's, if that is larger. Other forms, conformers and orbital degeneracy aren't counted. Solutes are at 1 mol/L, and water is the pure liquid.", "energies": "Final energies are single points by PySCF, in the def2-TZVPD basis with density fitting, in SMD's continuum of water at 25 °C, with SMD18's radii for Br and I and at least 2 Å for each metal. Elements past Kr have def2's scalar-relativistic core potentials, and there is no other relativity, no spin–orbit coupling and no counterpoise correction. The second continuum is C-PCM, with 1.2 times the van der Waals radii (1.32 Å for H, and at least 2.4 Å for metals) and no surface tensions. The values in a vacuum are on the same structures. There most ions with two or more negative charges don't bind their last electrons, which only the basis holds in. Open shells are unrestricted. Several fillings of the centre's open shell were tried where its levels lie close.", "water": "With outer waters, a water molecule's chemical potential is the step from (H₂O)₁₂ to (H₂O)₁₃, by the means of about 16 searches of each. Without them, it's that of one molecule in the continuum, at 55.34 mol/L.", "electrons": "The electron is at the standard hydrogen electrode, with H₂ gas at 1 bar calculated in the same method.", "properties": "Charges, spins and Wiberg's bond orders are of ωB97M-V's orbitals in SMD, in intrinsic atomic orbitals that are built on the free atoms' Hartree–Fock orbitals. The frontier levels are that calculation's too, where the lowest empty one is often a diffuse state, and the dipole is about the centre of mass.", "tests": "Of 464 species that were searched again with twice the starts, 13 came out over 14 kJ/mol lower with outer waters, which is 2.5 powers of ten in a constant, and 13 as much higher. The largest fall was 25 kJ/mol. Of 925 searches of outer waters on ions that had several, 1 ended over 25 kJ/mol above their middle one, or the lower of two. Such a stray is left out, but wouldn't be noticed in a complex with a ligand, which nearly always has only one. In 189 reactions with no outer waters, ωB97M-V/def2-QZVPPD was 2.9 kJ/mol from the main method on average (4.2% of their free energies' mean size). In 189 reactions with no outer waters, ωB97M-V by Psi4 was 0.9 kJ/mol from the main method on average (1.3% of their free energies' mean size).", "runs": "The runs below include those on rival forms, whose warnings needn't apply to the forms that are used."}, "results": [{"model": "with 12 outer waters", "equation": "[VOF(H₂O)₄]⁺ + H⁺ + e⁻ ⇌ [VF(OH)(H₂O)₄]⁺", "known_error": "Against 76 potentials that were measured, or follow from measured constants, ωB97M-V's values with 12 outer waters were 0.20 V off on average (34% of their mean size), with a mean error of +0.12. The other methods' average misses were: PBE0-D3(BJ) 0.19, r²SCAN-D4 0.31, CCSD(T) 0.08 (on 12). Between like-charged cases that differ only in the ion or the ligand, the 104 changes were off by 35% of their measured mean size, and 96% of the 83 of 0.2 V or more had the right sign. Within one oxidation state, the 46 changes were off by 14% of their measured mean size, and 100% of the 35 of 0.2 V or more had the right sign. The check of ωB97M-V, whose marks were 0.3 V, 50% and 85%, was passed. For the 6 with this case's charges, the mean error was +0.16, with a standard deviation of 0.28. For the 3 with this ion, the mean error was +0.43. Too few have this ligand to give an error for those.", "scatter": "Independent searches of one solute's outer waters scatter by about 6 kJ/mol, which here is a standard deviation of about 0.08 in the value.", "standard potential against the hydrogen electrode, in V": {"ωB97M-V": 0.68, "PBE0-D3(BJ)": 0.59, "r²SCAN-D4": 0.12}, "agreement": "The 3 methods agree in sign, and span 0.56, or 82% of ωB97M-V's value. They share the structures and the model of the water, whose errors aren't in that spread."}, {"model": "with no outer waters", "equation": "[VOF(H₂O)₄]⁺ + H⁺ + e⁻ ⇌ [VF(OH)(H₂O)₄]⁺", "known_error": "Against 76 potentials that were measured, or follow from measured constants, ωB97M-V's values with no outer waters were 0.47 V off on average (83% of their mean size), with a mean error of +0.43. The other methods' average misses were: PBE0-D3(BJ) 0.36, r²SCAN-D4 0.27, LC-ωPBE-D3(BJ) 0.44, CCSD(T) 0.29 (on 12). Between like-charged cases that differ only in the ion or the ligand, the 104 changes were off by 29% of their measured mean size, and 99% of the 83 of 0.2 V or more had the right sign. Within one oxidation state, the 46 changes were off by 18% of their measured mean size, and 100% of the 35 of 0.2 V or more had the right sign. The check of ωB97M-V, whose marks were 0.3 V, 50% and 85%, was missed. For the 6 with this case's charges, the mean error was +0.26, with a standard deviation of 0.21. For the 3 with this ion, the mean error was +0.51. Too few have this ligand to give an error for those.", "standard potential against the hydrogen electrode, in V": {"ωB97M-V": 0.63, "PBE0-D3(BJ)": 0.54, "r²SCAN-D4": 0.1, "LC-ωPBE-D3(BJ)": 0.6}, "agreement": "The 4 methods agree in sign, and span 0.53, or 84% of ωB97M-V's value. They share the structures and the model of the water, whose errors aren't in that spread.", "in_another_continuum": {"ωB97M-V in C-PCM": 0.65}}], "change_per_unit_of_pH_V": -0.059, "free_energy's_parts_kJ_per_mol, with H₂ as the reductant": {"ωB97M-V energy in a vacuum": -121.7, "ωB97M-V SMD solvation": 38.6, "B3LYP-D4 nuclear motion, with spin and symmetry": 22.5, "total with no outer waters": -60.5, "ωB97M-V change to the model with outer waters": -5.2, "total with 12 outer waters": -65.7}, "species": [{"species": "[VOF(H₂O)₄]⁺", "spin": "doublet", "spins_tried": ["doublet"], "ωB97M-V_⟨S²⟩": 0.766, "coordination_number": 6, "shape": "distorted octahedral", "opposite_each_other": ["F and H₂O", "H₂O and H₂O", "H₂O and O"], "bonds_to_the_centre": [{"donor": "F", "B3LYP-D4_lengths_Å": [1.846], "ωB97M-V_bond_orders": [0.58]}, {"donor": "O", "B3LYP-D4_lengths_Å": [1.585], "ωB97M-V_bond_orders": [2.09]}, {"donor": "H₂O", "B3LYP-D4_lengths_Å": [2.065, 2.091, 2.11, 2.278], "ωB97M-V_bond_orders": [0.33, 0.31, 0.28, 0.16]}], "ωB97M-V_charges_e": {"V": 1.47, "F": -0.62, "H₂O, on average": 0.17, "O": -0.52}, "ωB97M-V_spin_on_the_centre": 1.11, "most_positive_proton": {"on": "O", "ωB97M-V_charge_e": 0.448, "B3LYP-D4_bond_length_Å": 0.972}, "ωB97M-V_levels_eV": {"highest filled": -10.184, "lowest empty": 0.2}, "ωB97M-V_dipole_D": 13.73, "ωB97M-V_SMD_solvation_energy_kJ_per_mol": -392.1, "B3LYP-D4_zero_point_energy_kJ_per_mol": 274.9, "symmetry_number": 1, "searched": {"relaxations by the learned potential": 396, "constitutions ranked by DFT": 20, "forms that DFT began to relax": 14}, "other_forms": [{"form": "[VOF(H₂O)₃]⁺", "spin": "doublet", "shape": "square pyramidal", "donors": {"F": 1, "O": 1, "H₂O": 3}, "free_energy_above_it_with_no_outer_waters_kJ_per_mol": {"ωB97M-V": 9.5, "PBE0-D3(BJ)": 4.7, "r²SCAN-D4": 10.3, "LC-ωPBE-D3(BJ)": 4.4}}], "B3LYP-D4_harmonic_wavenumbers_cm⁻¹": "37 85 123 131 135 138 168 175 193 198 219 245 257 267 344 365 383 395 447 452 492 546 571 671 674 688 1039 1575 1578 1584 1593 3727 3730 3738 3756 3802 3803 3810 3831", "B3LYP-D4_atoms_Å": "V 0.000 0.000 0.000; F 0.107 1.404 1.194; O -0.098 1.704 -1.509; O 2.027 0.259 -0.443; O -0.332 -0.970 -1.845; O 0.213 -1.337 0.824; O -2.054 0.175 0.131; H -0.329 -1.941 -1.802; H 2.512 -0.544 -0.697; H -0.655 1.608 -2.299; H -2.395 0.974 0.567; H -2.571 0.059 -0.684; H 2.199 0.913 -1.143; H 0.257 -0.733 -2.582; H -0.345 2.558 -1.119", "its_clusters_with_outer_waters": [{"hydrogen_bonds_given_to_the_outer_waters": 8, "hydrogen_bonds_taken_from_them": 3, "ωB97M-V_charge_on_them_e": 0.5, "B3LYP-D4_bonds_to_the_centre_Å": {"F": [1.89], "O": [1.591], "H₂O": [2.027, 2.058, 2.105, 2.31]}, "ωB97M-V_chemical_potential_less_that_with_no_outer_waters_kJ_per_mol": -31.6}], "the_first_cluster's_B3LYP-D4_atoms_Å": "V 0.000 0.000 0.000; F 0.265 1.341 1.305; O 0.487 1.664 -1.527; O 2.013 -0.235 -0.035; O -0.165 -1.017 -1.836; O -0.385 -1.292 0.845; O -1.915 0.713 -0.244; H 0.118 -1.973 -1.750; H 2.426 -0.762 -0.776; H -0.287 2.033 -2.018; H -2.071 1.704 -0.174; H -2.332 0.443 -1.093; H 2.596 0.562 0.136; H 0.423 -0.649 -2.554; H 1.005 2.442 -1.210; O 3.022 -1.636 -2.066; H 4.003 -1.682 -2.169; H 2.677 -1.063 -2.786; O 0.425 0.700 -5.970; H 0.521 1.634 -6.210; H -0.550 0.560 -5.861; O -0.119 3.954 1.219; H -0.141 4.394 2.082; H 0.015 2.991 1.397; O -1.708 2.566 -2.915; H -2.172 1.713 -3.031; H -1.556 2.906 -3.810; O 3.550 1.872 0.438; H 4.389 1.831 -0.046; H 3.065 2.643 0.059; O -2.365 3.321 -0.277; H -2.132 3.374 -1.225; H -1.603 3.706 0.214; O 0.980 -3.406 -1.629; H 0.836 -4.018 -2.367; H 1.837 -2.956 -1.825; O 1.541 0.130 -3.563; H 1.159 0.358 -4.449; H 1.373 0.902 -2.981; O 5.755 -1.807 -2.235; H 6.067 -2.336 -2.987; H 6.187 -0.946 -2.350; O -2.588 -0.176 -2.819; H -1.783 -0.699 -2.595; H -3.336 -0.791 -2.767; O 1.899 3.807 -0.567; H 2.102 4.582 -1.112; H 1.232 4.093 0.104; O -2.233 0.169 -5.600; H -2.395 0.064 -4.635; H -2.821 0.889 -5.875"}, {"species": "[VF(OH)(H₂O)₄]⁺", "spin": "triplet", "spins_tried": ["triplet"], "ωB97M-V_⟨S²⟩": 2.008, "coordination_number": 6, "shape": "octahedral", "opposite_each_other": ["F and H₂O", "H₂O and H₂O", "H₂O and OH"], "bonds_to_the_centre": [{"donor": "F", "B3LYP-D4_lengths_Å": [1.851], "ωB97M-V_bond_orders": [0.6]}, {"donor": "OH", "B3LYP-D4_lengths_Å": [1.844], "ωB97M-V_bond_orders": [0.84]}, {"donor": "H₂O", "B3LYP-D4_lengths_Å": [2.111, 2.116, 2.145, 2.146], "ωB97M-V_bond_orders": [0.29, 0.29, 0.25, 0.26]}], "ωB97M-V_charges_e": {"V": 1.48, "F": -0.63, "H₂O, on average": 0.16, "OH": -0.48}, "ωB97M-V_spin_on_the_centre": 1.98, "most_positive_proton": {"on": "O", "ωB97M-V_charge_e": 0.441, "B3LYP-D4_bond_length_Å": 0.972}, "ωB97M-V_levels_eV": {"highest filled": -9.422, "lowest empty": 0.385}, "ωB97M-V_dipole_D": 7.44, "ωB97M-V_SMD_solvation_energy_kJ_per_mol": -353.5, "B3LYP-D4_zero_point_energy_kJ_per_mol": 299.0, "symmetry_number": 1, "searched": {"relaxations by the learned potential": 132, "constitutions ranked by DFT": 6, "forms that DFT began to relax": 7}, "other_forms": [{"form": "[VF(OH)(H₂O)₃]⁺", "spin": "triplet", "shape": "trigonal bipyramidal", "donors": {"F": 1, "H₂O": 3, "OH": 1}, "free_energy_above_it_with_no_outer_waters_kJ_per_mol": {"ωB97M-V": 20.5, "PBE0-D3(BJ)": 14.6, "r²SCAN-D4": 20.0, "LC-ωPBE-D3(BJ)": 15.5}}], "B3LYP-D4_harmonic_wavenumbers_cm⁻¹": "49 59 85 103 130 138 145 152 174 186 198 214 219 297 331 338 358 381 384 432 446 452 544 599 614 619 638 655 735 1567 1580 1585 1588 3737 3740 3743 3746 3764 3809 3813 3819 3820", "B3LYP-D4_atoms_Å": "V 0.000 0.000 0.000; F -0.374 -0.347 1.779; O 0.774 -1.988 -0.221; O 1.956 0.585 0.537; O -0.615 1.721 -0.243; O 0.674 0.000 -2.038; O -1.864 -0.792 -0.614; H -2.423 -1.147 0.097; H 1.485 -2.256 0.385; H 0.768 -0.871 -2.458; H 2.413 1.185 -0.075; H 0.030 2.429 -0.083; H 0.157 0.544 -2.654; H 2.065 0.973 1.421; H -2.435 -0.190 -1.120; H 0.137 -2.721 -0.233", "its_clusters_with_outer_waters": [{"hydrogen_bonds_given_to_the_outer_waters": 9, "hydrogen_bonds_taken_from_them": 4, "ωB97M-V_charge_on_them_e": 0.4, "B3LYP-D4_bonds_to_the_centre_Å": {"F": [1.88], "OH": [1.904], "H₂O": [2.047, 2.091, 2.092, 2.162]}, "ωB97M-V_chemical_potential_less_that_with_no_outer_waters_kJ_per_mol": -36.7}], "the_first_cluster's_B3LYP-D4_atoms_Å": "V 0.000 0.000 0.000; F -0.530 -0.080 1.802; O 1.334 -1.534 0.233; O 1.539 1.293 0.575; O -1.131 1.417 -0.582; O 0.729 -0.066 -2.034; O -1.474 -1.417 -0.444; H -2.326 -1.283 0.056; H 2.310 -1.360 0.119; H 0.779 -0.982 -2.433; H 2.187 1.509 -0.131; H -0.740 2.313 -0.605; H 0.108 0.417 -2.624; H 1.243 2.148 1.002; H -1.728 -1.528 -1.393; H 1.148 -2.442 -0.141; O -1.558 1.032 -3.176; H -1.582 1.287 -2.212; H -1.788 1.822 -3.686; O -1.539 2.172 2.894; H -2.306 2.247 2.289; H -1.148 1.312 2.623; O 1.781 -3.019 -5.536; H 1.370 -3.730 -6.052; H 1.821 -2.266 -6.147; O -3.727 -0.951 0.949; H -4.534 -1.249 0.503; H -3.752 0.038 0.905; O -3.391 1.756 0.785; H -4.010 2.317 0.295; H -2.582 1.662 0.203; O 0.925 -3.904 -0.915; H 0.734 -3.511 -1.804; H 0.102 -4.339 -0.644; O 3.934 -1.034 -0.197; H 4.409 -0.775 0.607; H 3.843 -0.205 -0.722; O 0.509 -2.473 -3.168; H 0.928 -2.660 -4.042; H -0.450 -2.326 -3.330; O 3.148 1.180 -1.637; H 3.532 1.777 -2.295; H 2.344 0.781 -2.042; O 0.587 3.517 1.713; H 0.234 3.900 0.881; H -0.202 3.129 2.165; O -2.092 -1.615 -3.106; H -2.058 -0.646 -3.298; H -2.959 -1.930 -3.402; O -0.321 4.162 -0.838; H -1.054 4.780 -0.989; H 0.367 4.428 -1.468"}], "run_times": ["a search by a learned potential (OrbMol-v2, with a cheap continuum), with single points by B3LYP-D4 in C-PCM water in PySCF, 2 runs (3 to 18 atoms): 18 to 183 s each on 8 vCPUs (AMD EPYC).", "relaxation of the likeliest forms by B3LYP-D4 in C-PCM water, in PySCF, 4 runs (12 to 19 atoms): 150 to 743 s each on 8 vCPUs (AMD EPYC).", "a search by a learned potential (OrbMol-v2, with a cheap continuum), with single points and forces by B3LYP-D4 in C-PCM water in PySCF, 3 runs (15 to 19 atoms): 187 to 254 s each on 8 vCPUs (AMD EPYC).", "relaxation of the likeliest forms by B3LYP-D4 in C-PCM water, in PySCF (3 atoms): 17 s on 4 vCPUs (AMD EPYC).", "vibrations by B3LYP-D4 in C-PCM water, in PySCF, 2 runs (2 to 3 atoms): 5 to 7 s each on 4 vCPUs (AMD EPYC).", "def2-TZVPD single points in PySCF, in four functionals in SMD water, and in ωB97M-V also in C-PCM and a vacuum, 8 runs (2 to 16 atoms): 5 to 811 s each on 4 vCPUs (AMD EPYC).", "vibrations by B3LYP-D4 in C-PCM water, in PySCF, 4 runs (12 to 16 atoms): 148 to 521 s each on 16 vCPUs (AMD EPYC, Intel Xeon).", "a search of outer waters by a learned potential (OrbMol-v2, with a cheap continuum), 2 runs (51 to 52 atoms): 587 to 1,141 s each on 32 vCPUs (AMD EPYC, Intel Xeon).", "relaxation with outer waters by B3LYP-D4 in C-PCM water, in PySCF, 2 runs (51 to 52 atoms): 1,122 to 1,136 s each on 16 vCPUs (AMD EPYC).", "vibrations with outer waters by B3LYP-D4 in C-PCM water, in PySCF, 6 runs (51 to 52 atoms): 1,185 to 1,802 s each on 32 vCPUs (AMD EPYC, Intel Xeon).", "def2-TZVPD single points in PySCF, in three functionals in SMD water, 2 runs (51 to 52 atoms): 1,239 to 1,252 s each on 16 vCPUs (AMD EPYC, Intel Xeon).", "relaxation by B3LYP-D4 in C-PCM water, in PySCF (2 atoms): 17 s on 4 vCPUs (AMD EPYC)."]}